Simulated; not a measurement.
{"formula": "LiLaSbH", "space_group": "P4/nmm", "property": "orbital make-up of the electronic states", "method": {"name": "r²SCAN, with Löwdin's projections of the states", "program": "our DFT code", "known_error": "In our tests on 61 crystals, our DFT code and VASP agreed within 0.05 eV on a centre and 1 point on a share nine times in ten, but another choice of orbitals often changes a share by 10 to 60% of itself, and typically moves a centre by 0.1 eV, or by 0.3 for an early metal's d and 0.7 for a metal's p."}, "notes": ["Our DFT code projects the states on free atoms' orbitals, made orthogonal by Löwdin's method, and our own script averages over energy, so counts and shares are approximate.", "A shell's centre is the mean energy of the middle 80% of its filled states, over all its element's atoms, and its marks are the means around their 10% and 90% points. Its count includes its share of the bonds, so a formally empty shell has one too.", "Energies are from the valence-band top, and states are counted down to −12 eV, or −17 for La 5d, Sb 5s and Sb 5p. A shell may have gaps between its marks, so its centre is a mean and needn't be a level. Weight in a distant band can pull a mark far out, and the centre too.", "The shares of the highest filled and the lowest empty state are means over any states that are degenerate with them. Those within 0.3 eV can differ, since a flatter band nearby can outweigh that state.", "The rest of the states lies in shells that aren't named, such as most elements' outer s, or in no orbital, as between the atoms. Most metals' empty p shells aren't projected on, so their neighbours' counts and shares take in part of that weight.", "The d shell of La is wide enough to take in part of the neighbours' states, so its weight in the filled states can be too high.", "The f shell of La is empty in the free atom, so its count is mixed in from other states, and its weight in the filled states depends much on the projection.", "r²SCAN puts the empty f levels of La too low, so their share of the lowest empty states can be too high.", "These states are calculated without spin–orbit coupling, which would split Sb 5p."], "caution": "The crystal's structure or ground state is in some doubt; see the notes after the results.", "structure": {"origin_choice": 2, "cell": {"a": 4.385, "c": 8.389}, "sites": [["Li", "2a", 0.75, 0.25, 0], ["La", "2c", 0.25, 0.25, 0.3627], ["Sb", "2c", 0.25, 0.25, 0.7909], ["H", "2b", 0.75, 0.25, 0.5]], "relaxed_in": "r²SCAN", "starting_structure": "a calculated one from the Alexandria database"}, "values": {"filled_shells": {"La 5d": {"electrons_per_atom": 1.9, "centre_eV": null, "lower_mark_eV": null, "upper_mark_eV": -1.5}, "La 4f": {"electrons_per_atom": 0.2, "centre_eV": -2.09, "lower_mark_eV": -4.9, "upper_mark_eV": -0.8}, "Sb 5s": {"electrons_per_atom": 1.5, "centre_eV": -9.14, "lower_mark_eV": -9.5, "upper_mark_eV": -8.3}, "Sb 5p": {"electrons_per_atom": 4.1, "centre_eV": -2.23, "lower_mark_eV": -3.4, "upper_mark_eV": -1.2}, "H 1s": {"electrons_per_atom": 1.1, "centre_eV": -4.61, "lower_mark_eV": -5.1, "upper_mark_eV": -2.5}}, "shares_within_0.3_eV_of_the_valence_band_top_percent": {"Sb 5p": 68, "La 4f": 14, "H 1s": 13, "La 5d": 2, "the rest": 3}, "shares_within_0.3_eV_of_the_conduction_band_bottom_percent": {"La 5d": 78, "La 4f": 10, "Sb 5p": 3, "the rest": 9}, "shares_of_the_highest_filled_state_percent": {"Sb 5p": 69, "La 4f": 16, "H 1s": 14, "the rest": 1}, "shares_of_the_lowest_empty_state_percent": {"La 5d": 82, "La 4f": 10, "the rest": 8}}, "ground_state": {"method": "r²SCAN", "program": "our DFT code", "energy_above_hull_meV_per_atom": 21, "magnetic_order": "none"}, "notes_on_the_results": {"notes": ["Part of La 5d lies far down, among the s bands, which pull its lower mark down to −6.8 eV, and can pull its centre too, which comes out at −3.22 eV, so neither is given as a value.", "The remaining notes are on the crystal's structure and ground state.", "The crystal lies 21 meV per atom above another structure of this formula, one from our own calculations in space group P-6m2.", "In r²SCAN, a gap as narrow as this crystal's is often half the real one, or less."]}, "run_times": {"this_property": ["Our DFT code, r²SCAN single point with density of states (8 atoms, 196 k-points, 1,183-point k-mesh for the density of states): 9 s on 16 vCPUs (Intel Xeon)."]}}